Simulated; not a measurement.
{"formula": "CoSb2S2O4F12", "space_group": "P-1", "property": "surface energy and band edges", "of": {"face": "(0 1 -1)", "termination": "half a plane of F, with F at 0.41 Å, F (out of SbF) at 1.13 Å, Sb (out of SbF) at 1.44 Å, F at 1.88 Å, half a plane of F at 2.62 Å and F at 3.03 Å beneath it as cut"}, "method": {"name": "r²SCAN+U+rVV10 (U = 2.3 eV on Co) on a slab", "program": "dft"}, "notes": ["The cut isn't flat, but goes round some atoms.", "The cut breaks no bond between nearest neighbours.", "In the slab's middle, the orbitals that have a U started from the crystal's own filling. Near its faces they went on from a thinner slab's, which had started from that too. The free atoms were slightly shaken. The outer ions' other fillings weren't searched, and one may lie lower.", "The slab is bare and stoichiometric. A learned potential (PET-OMat) chose its cut and starting positions, from which r²SCAN+U+rVV10 relaxed it, with its middle held.", "The values leave out spin–orbit coupling.", "The remaining notes are on the crystal's structure and ground state.", "In our tests on five chlorides and bromides, the gap in r²SCAN with a U was up to 1.5 eV too narrow. We have tested no fluoride, whose gap may be several eV too narrow.", "r²SCAN+U+rVV10 can choose the wrong magnetic order, or give one to a crystal that really has none."], "caution": "Some of these results are doubtful; see the notes after them.", "structure": {"cell": {"a": 4.913, "b": 7.674, "c": 8.28, "alpha": 97.97, "beta": 90.69, "gamma": 97.92}, "sites": [["Co", "1a", 0, 0, 0], ["Sb", "2i", 0.4656, 0.7628, 0.2372], ["S", "2i", -0.0267, 0.6782, 0.7018], ["O", "2i", 0.1055, 0.7928, 0.8458], ["O", "2i", 0.2958, 0.2891, 0.342], ["F", "2i", 0.1957, 0.9132, 0.1896], ["F", "2i", 0.2639, 0.7022, 0.417], ["F", "2i", 0.2575, 0.5743, 0.1], ["F", "2i", 0.2641, 0.3805, 0.734], ["F", "2i", 0.3274, 0.0396, 0.6395], ["F", "2i", 0.3522, 0.1632, 0.9553]], "relaxed_in": "r²SCAN+U+rVV10 (U = 2.3 eV on Co)", "starting_structure": "a measured one from the Crystallography Open Database", "slab": {"atoms": 63, "thickness_A": 17.9, "surface_cell": {"a": 4.91, "b": 10.48, "gamma": 83.7}}}, "values": {"surface_energy_J_per_m2": null, "ionisation_energy_eV": null, "electron_affinity_eV": null}, "ground_state": {"method": "r²SCAN+U+rVV10", "program": "dft", "energy_above_hull_meV_per_atom": 20, "magnetic_order": "ferromagnetic", "kind_of_order_is_decided_in_this_method": false}, "notes_on_the_results": {"notes": ["More than 3.5 Å below the face, neighbouring atoms move 0.7 Å against each other as the slab relaxes, so it may no longer be a piece of this crystal. So its figures are unreliable, and none is given as a value.", "The remaining notes are on the crystal's structure and ground state.", "Its volume ends 7% smaller than in the measured structure from which it began. The calculation leaves out thermal and zero-point expansion.", "The magnetic order is undecided, since the lowest states are too close to rank with confidence."], "on_the_method": {"known_error": "None applies, since it gives no value."}}, "run_times": {"this_property": ["The learned potential PET-OMat, first guess at the structure, which DFT may not use (21 atoms): 11 s on 4 vCPUs (Intel Xeon).", "The learned potential PET-OMat, screening and relaxations of candidate slabs, 4 runs: from 2.5 min (at most 96 atoms, 1 face) to 7.8 min (at most 200 atoms, 1 face) on 16 vCPUs, summing to 19 min.", "r²SCAN+U+rVV10 relaxation in a fixed cell, 9 runs (spin-polarised): from 41 s (21 atoms, 45 k-points, 7 steps) to 4.9 min (63 atoms, 8 k-points, cell with vacuum, 14 steps) on 16 vCPUs (AMD EPYC), summing to 20 min.", "r²SCAN+U+rVV10 single point, 11 runs (spin-polarised): from 14 s (21 atoms, 45 k-points) to 99 s (63 atoms, 15 k-points, cell with vacuum) on 16 vCPUs (AMD EPYC), summing to 9.6 min.", "r²SCAN+U+rVV10 single point with band energies, 5 runs (spin-polarised): from 13 s (21 atoms, 20 k-points, bands at 1 k-point) to 3.3 min (63 atoms, 15 k-points, bands at 29 k-points, cell with vacuum) on 16 vCPUs (AMD EPYC), summing to 9.5 min.", "HSE06 single point with band energies (21 atoms, 20 k-points, bands at 5 k-points, spin-polarised): 91 s on 16 vCPUs (AMD EPYC).", "HSE06 single point, 2 runs (42 atoms, 6 k-points, spin-polarised, cell with vacuum): 29 to 50 min each on 16 vCPUs (AMD EPYC).", "Together these used 37 vCPU-hours.", "These runs were for 3 cuts of its faces together."]}}